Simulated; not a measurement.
{"material": "amorphous Zr₀.₉Sc₀.₁O₁.₉₅ on InAs", "family": "amorphous insulators on silicon, germanium and other cubic channels", "design": {"channel": "InAs", "host": "Zr", "guest": "Sc", "share": 0.1, "nitrogen": 0}, "what": "one periodic stack of amorphous Zr₀.₉Sc₀.₁O₁.₉₅ and InAs(001), with two interfaces", "formula": "In48Sc6Zr49As40O119", "method": "A stack is periodic, with two abrupt interfaces on InAs(001), and has no native oxide, interlayer, hydrogen or fixed charge. Both of the channel's faces end in In. The insulator has just enough extra anions to take the electrons of the faces' cut bonds. The insulator was melted and quenched between the faces by the learned potential PET-MAD, with every mass set to 25 u, under restraints that keep the channel whole, its back bonds free of anions, the anions apart and the film unpolarised. Then r²SCAN relaxed it for up to about eight steps at one k-point, with the channel's inner planes held, and lined up the two sides by the potentials at their atoms. The insulator's edges are medians over 6 cells of the glass alone, which PET-MAD quenched and r²SCAN relaxed. They are from PBE0 with 1/ε∞ of exact exchange, in one snapshot of PET-MAD's zero-point and 300 K vibrations. The channel's edges are HSE06's at r²SCAN's lattice, with the valence edge raised as spin–orbit coupling raises r²SCAN's. The code is our DFT code, but for the channel's lattice and spin–orbit shift and the glass's ε∞, which are VASP's.", "check_against_measurements": {"summary": "This method failed its check, against internal photoemission from one group on 12 channels and photoemission from seven groups on silicon. Between channels, a change in the insulator's conduction edge over the channel's valence edge was 0.68 eV off (root mean square), where 0.5 was allowed and predicting no change gives 0.70. A change of insulator was 0.69 eV off for electrons, against 0.64, and 0.87 for holes, against 0.92. Without silica, both were about twice as far off as predicting no change. Against internal photoemission, the conduction edges of insulators other than silica lay 0.5 eV too low on silicon, on average, and 0.5 eV too high on germanium. Barriers for holes were 0.7 eV too high on average, and Al₂O₃'s and HfO₂'s on silicon 0.9 to 2.3 eV too high. Nine of the alloy channels weren't compared, SiGe among them. The channel's gap, which the barrier for electrons subtracts, is unchecked, as are the density, the permittivity and the bonds.", "properties": {}}, "caveats": ["The potential feels no long-range field, and it sets where the ions near the interface end up, and so the interface's dipole. Melting eight pairs again in r²SCAN moved their mean barriers by up to 0.7 eV, and the standard errors leave that out.", "A stack has a gap if r²SCAN gives it over 0.3 eV at its one k-point. The others are averaged in, and the mean is unsound if they are the majority.", "By our own rule, a cell is partly crystallised if its cations' strongest Bragg peak is over half a perfect crystal's. Glassy ones have 0.15 to 0.4 of it, and some lie between.", "The hybrid's gaps of these glasses can miss those of real films by about 2 eV either way. Silica's is 9.9 eV against a measured 8.9 (Afanas'ev and Stesmans, 2000)."], "this_stack": {"electron_barrier_ev": 3.201, "hole_barrier_ev": 2.184, "r2scan_gap_at_one_k_point_ev": 1.288}, "mean_of_all_stacks": {"electron_barrier_ev": 2.881, "hole_barrier_ev": 2.504, "percent_with_a_gap": 100.0}, "partly_crystallised": false, "strongest_bragg_peak_of_the_cations": 0.312, "mean_atom_of_the_channel_faces": {"bonds_to_insulator_anions": 2.188, "bonds_to_insulator_cations": 0.125, "bonds_along_the_face": 0.0, "share_with_under_four_bonds": 0.062}, "largest_force_left_ev_angstrom": 0.228, "quench_ps": 13.8, "structure_from_learned_potential": {"lattice_angstrom": [[12.219, 0.0, 0.0], [0.0, 12.219, 0.0], [0.0, 0.0, 33.008]], "sites_fractional": [["In", 0.9807, 0.0106, 0.4592], ["In", 0.2613, 0.2748, 0.4592], ["In", 0.0444, 0.5497, 0.4652], ["In", 0.2591, 0.772, 0.4613], ["In", 0.4833, 0.0023, 0.4622], ["In", 0.7078, 0.2583, 0.4748], ["In", 0.4746, 0.4751, 0.4669], ["In", 0.7323, 0.7181, 0.4598], ["As", 0.1241, 0.3905, 0.4179], ["As", 0.3646, 0.1265, 0.4144], ["As", 0.1219, 0.8873, 0.4165], ["As", 0.3743, 0.6246, 0.4201], ["As", 0.6184, 0.38, 0.4172], ["As", 0.8531, 0.1422, 0.4211], ["As", 0.6242, 0.8747, 0.4213], ["As", 0.8867, 0.6261, 0.4176], ["In", 0.9951, 0.2504, 0.3728], ["In", 0.2475, 0.999, 0.3683], ["In", 0.0042, 0.7564, 0.37], ["In", 0.254, 0.5047, 0.3695], ["In", 0.5001, 0.2501, 0.3705], ["In", 0.7523, 0.0021, 0.372], ["In", 0.5006, 0.7481, 0.3719], ["In", 0.7521, 0.4987, 0.3712], ["As", 0.125, 0.125, 0.3239], ["As", 0.375, 0.375, 0.3239], ["As", 0.125, 0.625, 0.3239], ["As", 0.375, 0.875, 0.3239], ["As", 0.625, 0.125, 0.3239], ["As", 0.875, 0.375, 0.3239], ["As", 0.625, 0.625, 0.3239], ["As", 0.875, 0.875, 0.3239], ["In", 0.0, 0.0, 0.2776], ["In", 0.25, 0.25, 0.2776], ["In", 0.0, 0.5, 0.2776], ["In", 0.25, 0.75, 0.2776], ["In", 0.5, 0.0, 0.2776], ["In", 0.75, 0.25, 0.2776], ["In", 0.5, 0.5, 0.2776], ["In", 0.75, 0.75, 0.2776], ["As", 0.125, 0.375, 0.2314], ["As", 0.375, 0.125, 0.2314], ["As", 0.125, 0.875, 0.2314], ["As", 0.375, 0.625, 0.2314], ["As", 0.625, 0.375, 0.2314], ["As", 0.875, 0.125, 0.2314], ["As", 0.625, 0.875, 0.2314], ["As", 0.875, 0.625, 0.2314], ["In", 0.0, 0.25, 0.1851], ["In", 0.25, 0.0, 0.1851], ["In", 0.0, 0.75, 0.1851], ["In", 0.25, 0.5, 0.1851], ["In", 0.5, 0.25, 0.1851], ["In", 0.75, 0.0, 0.1851], ["In", 0.5, 0.75, 0.1851], ["In", 0.75, 0.5, 0.1851], ["As", 0.125, 0.125, 0.1388], ["As", 0.375, 0.375, 0.1388], ["As", 0.125, 0.625, 0.1388], ["As", 0.375, 0.875, 0.1388], ["As", 0.625, 0.125, 0.1388], ["As", 0.875, 0.375, 0.1388], ["As", 0.625, 0.625, 0.1388], ["As", 0.875, 0.875, 0.1388], ["In", 0.0017, 0.9985, 0.093], ["In", 0.2591, 0.2431, 0.0909], ["In", 0.0003, 0.4985, 0.0911], ["In", 0.2514, 0.7495, 0.0939], ["In", 0.4926, 0.0074, 0.0918], ["In", 0.7448, 0.2571, 0.0913], ["In", 0.4923, 0.5057, 0.0896], ["In", 0.7386, 0.7614, 0.0947], ["As", 0.1307, 0.3702, 0.0445], ["As", 0.404, 0.149, 0.0424], ["As", 0.1371, 0.8816, 0.047], ["As", 0.3758, 0.6424, 0.0436], ["As", 0.6302, 0.3912, 0.0397], ["As", 0.88, 0.1327, 0.0472], ["As", 0.6082, 0.8715, 0.0434], ["As", 0.8823, 0.6526, 0.052], ["In", 0.0341, 0.2178, 0.9998], ["In", 0.2793, 0.009, 0.007], ["In", 0.028, 0.7472, 0.0017], ["In", 0.2291, 0.5291, 0.0025], ["In", 0.554, 0.3302, 0.9678], ["In", 0.7554, 0.9924, 0.0112], ["In", 0.4869, 0.7637, 0.9837], ["In", 0.7384, 0.5603, 0.0066], ["O", 0.8818, 0.482, 0.7402], ["Zr", 0.8549, 0.9765, 0.6396], ["O", 0.0111, 0.5139, 0.5249], ["O", 0.1432, 0.0932, 0.9823], ["Zr", 0.783, 0.3584, 0.8882], ["O", 0.1832, 0.4129, 0.6324], ["Zr", 0.7158, 0.2358, 0.6254], ["O", 0.5577, 0.1863, 0.5856], ["O", 0.4571, 0.7555, 0.5566], ["O", 0.2906, 0.164, 0.7288], ["O", 0.6164, 0.1617, 0.7338], ["Zr", 0.4739, 0.3223, 0.6222], ["O", 0.0853, 0.5998, 0.7861], ["Zr", 0.0181, 0.0886, 0.709], ["O", 0.3967, 0.3438, 0.9456], ["O", 0.3734, 0.8812, 0.4885], ["Zr", 0.0174, 0.9081, 0.5451], ["Zr", 0.8669, 0.344, 0.7134], ["O", 0.3606, 0.8849, 0.9721], ["O", 0.4655, 0.0491, 0.8768], ["O", 0.1606, 0.1804, 0.594], ["O", 0.1306, 0.2236, 0.787], ["Zr", 0.4106, 0.9999, 0.8166], ["Zr", 0.5068, 0.4909, 0.7425], ["Zr", 0.0614, 0.8497, 0.8907], ["O", 0.0004, 0.0564, 0.7729], ["O", 0.8455, 0.278, 0.5945], ["O", 0.0159, 0.6424, 0.7047], ["Sc", 0.0509, 0.5149, 0.6614], ["Zr", 0.8498, 0.0277, 0.9012], ["Zr", 0.9141, 0.6332, 0.7577], ["Sc", 0.1512, 0.0714, 0.813], ["O", 0.117, 0.2001, 0.6796], ["Zr", 0.4821, 0.22, 0.5303], ["Sc", 0.0228, 0.2472, 0.6289], ["O", 0.8225, 0.5705, 0.6466], ["O", 0.6901, 0.9867, 0.879], ["O", 0.442, 0.0369, 0.7566], ["O", 0.3685, 0.0808, 0.5339], ["Zr", 0.9771, 0.5699, 0.9326], ["O", 0.4676, 0.5289, 0.5271], ["O", 0.4041, 0.4813, 0.6183], ["O", 0.2444, 0.5087, 0.5555], ["Zr", 0.0297, 0.8134, 0.6913], ["Zr", 0.3078, 0.987, 0.7192], ["O", 0.6482, 0.4465, 0.7771], ["O", 0.7405, 0.7652, 0.5823], ["O", 0.9024, 0.8656, 0.8693], ["O", 0.9198, 0.1288, 0.6571], ["Zr", 0.3745, 0.9309, 0.9123], ["O", 0.2609, 0.9465, 0.7857], ["O", 0.4011, 0.8483, 0.8527], ["O", 0.5779, 0.1331, 0.4903], ["O", 0.3712, 0.2918, 0.5758], ["O", 0.2155, 0.626, 0.6696], ["O", 0.5815, 0.1344, 0.8119], ["O", 0.804, 0.2579, 0.7702], ["O", 0.9798, 0.7938, 0.7825], ["Zr", 0.5174, 0.7637, 0.6909], ["Zr", 0.651, 0.5843, 0.9174], ["Zr", 0.4547, 0.1983, 0.712], ["O", 0.7432, 0.3171, 0.6758], ["Zr", 0.1501, 0.8086, 0.7954], ["O", 0.2526, 0.7055, 0.5827], ["Zr", 0.3747, 0.9068, 0.5526], ["O", 0.2818, 0.3681, 0.7684], ["O", 0.7055, 0.7307, 0.8916], ["O", 0.8207, 0.5895, 0.9507], ["O", 0.4939, 0.3216, 0.7529], ["O", 0.6711, 0.4144, 0.9327], ["O", 0.7741, 0.1839, 0.9019], ["O", 0.7933, 0.5205, 0.5667], ["Zr", 0.8964, 0.9335, 0.8058], ["O", 0.606, 0.3452, 0.522], ["O", 0.2866, 0.6923, 0.7885], ["Zr", 0.64, 0.2794, 0.7829], ["Zr", 0.2002, 0.6134, 0.7362], ["Zr", 0.3038, 0.4809, 0.6669], ["Zr", 0.4028, 0.6608, 0.8317], ["O", 0.7067, 0.0606, 0.6327], ["O", 0.3048, 0.1327, 0.831], ["O", 0.5146, 0.8312, 0.9206], ["O", 0.1365, 0.4003, 0.8383], ["O", 0.0115, 0.9987, 0.9151], ["O", 0.9903, 0.2482, 0.7374], ["Zr", 0.6239, 0.0169, 0.7617], ["O", 0.5461, 0.205, 0.6582], ["O", 0.1206, 0.4852, 0.9071], ["O", 0.5701, 0.8855, 0.6488], ["O", 0.3189, 0.0848, 0.9342], ["O", 0.7475, 0.5174, 0.869], ["O", 0.1575, 0.7755, 0.7338], ["Zr", 0.8733, 0.6823, 0.6051], ["O", 0.3587, 0.8365, 0.6961], ["O", 0.6648, 0.5955, 0.4928], ["O", 0.1213, 0.8298, 0.6455], ["O", 0.8102, 0.7357, 0.7323], ["O", 0.0429, 0.3457, 0.577], ["Zr", 0.0525, 0.3257, 0.89], ["O", 0.3769, 0.3268, 0.6766], ["Zr", 0.1727, 0.2885, 0.7299], ["O", 0.5673, 0.4771, 0.6858], ["O", 0.9332, 0.9824, 0.5888], ["O", 0.8977, 0.8044, 0.6442], ["O", 0.7795, 0.9801, 0.7656], ["O", 0.9693, 0.3732, 0.6658], ["O", 0.6019, 0.633, 0.9744], ["O", 0.0578, 0.0647, 0.5132], ["O", 0.5672, 0.6605, 0.7379], ["O", 0.9729, 0.6203, 0.8715], ["Zr", 0.6012, 0.8434, 0.8648], ["O", 0.4178, 0.0519, 0.6767], ["O", 0.5999, 0.8709, 0.73], ["O", 0.0227, 0.5828, 0.6068], ["O", 0.6252, 0.386, 0.6082], ["O", 0.5271, 0.5785, 0.8793], ["O", 0.0194, 0.218, 0.9368], ["O", 0.3568, 0.5516, 0.7219], ["O", 0.2156, 0.267, 0.907], ["O", 0.0676, 0.5826, 0.9856], ["O", 0.6683, 0.3003, 0.8461], ["Zr", 0.1252, 0.5709, 0.8472], ["Zr", 0.9006, 0.3979, 0.552], ["Zr", 0.3844, 0.2192, 0.9049], ["O", 0.9229, 0.4106, 0.919], ["O", 0.1574, 0.4536, 0.7107], ["Zr", 0.1948, 0.1048, 0.5439], ["O", 0.428, 0.7024, 0.6357], ["O", 0.4657, 0.5392, 0.8013], ["Zr", 0.2798, 0.7864, 0.6393], ["O", 0.6323, 0.6922, 0.6551], ["O", 0.2897, 0.5688, 0.8618], ["O", 0.5814, 0.5965, 0.5888], ["O", 0.9264, 0.8875, 0.4968], ["Sc", 0.302, 0.4585, 0.9095], ["O", 0.9196, 0.3155, 0.8484], ["O", 0.5623, 0.9262, 0.8101], ["O", 0.5493, 0.2056, 0.9218], ["O", 0.5742, 0.7136, 0.8213], ["O", 0.4077, 0.323, 0.4856], ["O", 0.0761, 0.9314, 0.8306], ["O", 0.757, 0.8298, 0.8199], ["Zr", 0.9413, 0.2061, 0.8018], ["O", 0.7822, 0.6293, 0.8008], ["Zr", 0.2077, 0.3542, 0.5728], ["O", 0.9299, 0.9494, 0.6957], ["Zr", 0.6404, 0.5029, 0.5412], ["Sc", 0.6303, 0.548, 0.8249], ["O", 0.1491, 0.6706, 0.4945], ["O", 0.381, 0.3376, 0.8618], ["O", 0.3147, 0.561, 0.9516], ["O", 0.8373, 0.3321, 0.5047], ["O", 0.0852, 0.1623, 0.8598], ["Zr", 0.6831, 0.7612, 0.7682], ["O", 0.2085, 0.9349, 0.9005], ["O", 0.5315, 0.9466, 0.575], ["O", 0.1488, 0.7409, 0.8528], ["Zr", 0.5854, 0.7769, 0.5991], ["Zr", 0.146, 0.1017, 0.9201], ["Sc", 0.8296, 0.7058, 0.8541], ["O", 0.2029, 0.2576, 0.518], ["O", 0.3418, 0.9193, 0.6126], ["Zr", 0.1146, 0.6267, 0.5566], ["Zr", 0.6653, 0.5324, 0.6427], ["O", 0.1446, 0.9824, 0.7085], ["O", 0.0182, 0.7506, 0.9381], ["O", 0.8736, 0.0817, 0.8363], ["Zr", 0.6274, 0.1412, 0.8727], ["O", 0.1934, 0.9309, 0.5487], ["Zr", 0.262, 0.3037, 0.8204], ["Zr", 0.3944, 0.6037, 0.5744], ["O", 0.9968, 0.7497, 0.5621], ["O", 0.8035, 0.9807, 0.9543], ["Zr", 0.53, 0.0344, 0.6283]]}, "structure_after_r2scan": {"lattice_angstrom": [[12.219, 0.0, 0.0], [0.0, 12.219, 0.0], [0.0, 0.0, 33.008]], "sites_fractional": [["In", 0.9672, 0.993, 0.4565], ["In", 0.2529, 0.2625, 0.458], ["In", 0.0381, 0.5421, 0.464], ["In", 0.2538, 0.7627, 0.4619], ["In", 0.4824, 0.9876, 0.4614], ["In", 0.7018, 0.2505, 0.476], ["In", 0.4617, 0.4626, 0.4638], ["In", 0.7748, 0.7487, 0.4718], ["As", 0.1206, 0.3847, 0.4169], ["As", 0.3645, 0.1178, 0.4149], ["As", 0.1192, 0.8802, 0.4166], ["As", 0.3701, 0.6203, 0.4191], ["As", 0.6179, 0.376, 0.4177], ["As", 0.8482, 0.1376, 0.4211], ["As", 0.6313, 0.8663, 0.4236], ["As", 0.8828, 0.6277, 0.4184], ["In", 0.9919, 0.2461, 0.3728], ["In", 0.2445, 0.9958, 0.3685], ["In", 0.001, 0.7507, 0.3699], ["In", 0.2502, 0.5013, 0.3693], ["In", 0.4977, 0.2467, 0.3711], ["In", 0.7456, 0.9973, 0.3725], ["In", 0.5028, 0.747, 0.3735], ["In", 0.7505, 0.4995, 0.3725], ["As", 0.125, 0.125, 0.3239], ["As", 0.375, 0.375, 0.3239], ["As", 0.125, 0.625, 0.3239], ["As", 0.375, 0.875, 0.3239], ["As", 0.625, 0.125, 0.3239], ["As", 0.875, 0.375, 0.3239], ["As", 0.625, 0.625, 0.3239], ["As", 0.875, 0.875, 0.3239], ["In", 0.0, 0.0, 0.2776], ["In", 0.25, 0.25, 0.2776], ["In", 0.0, 0.5, 0.2776], ["In", 0.25, 0.75, 0.2776], ["In", 0.5, 0.0, 0.2776], ["In", 0.75, 0.25, 0.2776], ["In", 0.5, 0.5, 0.2776], ["In", 0.75, 0.75, 0.2776], ["As", 0.125, 0.375, 0.2314], ["As", 0.375, 0.125, 0.2314], ["As", 0.125, 0.875, 0.2314], ["As", 0.375, 0.625, 0.2314], ["As", 0.625, 0.375, 0.2314], ["As", 0.875, 0.125, 0.2314], ["As", 0.625, 0.875, 0.2314], ["As", 0.875, 0.625, 0.2314], ["In", 0.0, 0.25, 0.1851], ["In", 0.25, 0.0, 0.1851], ["In", 0.0, 0.75, 0.1851], ["In", 0.25, 0.5, 0.1851], ["In", 0.5, 0.25, 0.1851], ["In", 0.75, 0.0, 0.1851], ["In", 0.5, 0.75, 0.1851], ["In", 0.75, 0.5, 0.1851], ["As", 0.125, 0.125, 0.1388], ["As", 0.375, 0.375, 0.1388], ["As", 0.125, 0.625, 0.1388], ["As", 0.375, 0.875, 0.1388], ["As", 0.625, 0.125, 0.1388], ["As", 0.875, 0.375, 0.1388], ["As", 0.625, 0.625, 0.1388], ["As", 0.875, 0.875, 0.1388], ["In", 0.0052, 0.9946, 0.0922], ["In", 0.2607, 0.2406, 0.0902], ["In", 0.0036, 0.4943, 0.0906], ["In", 0.2544, 0.7468, 0.0926], ["In", 0.495, 0.0048, 0.0912], ["In", 0.7475, 0.2537, 0.091], ["In", 0.4953, 0.5021, 0.0889], ["In", 0.7438, 0.7559, 0.0938], ["As", 0.1299, 0.3634, 0.0432], ["As", 0.4067, 0.1465, 0.0419], ["As", 0.1387, 0.8765, 0.045], ["As", 0.3804, 0.6374, 0.0424], ["As", 0.6309, 0.3819, 0.0388], ["As", 0.8817, 0.1281, 0.0465], ["As", 0.6091, 0.8639, 0.0436], ["As", 0.8844, 0.6445, 0.0505], ["In", 0.0357, 0.2078, 0.998], ["In", 0.2861, 0.0029, 0.005], ["In", 0.03, 0.7366, 0.0005], ["In", 0.2343, 0.5191, 0.0023], ["In", 0.5581, 0.315, 0.9666], ["In", 0.7571, 0.985, 0.0117], ["In", 0.4973, 0.7551, 0.9825], ["In", 0.7422, 0.5474, 0.0051], ["O", 0.8887, 0.4564, 0.7496], ["Zr", 0.8586, 0.9581, 0.6383], ["O", 0.0109, 0.4957, 0.5233], ["O", 0.1475, 0.0855, 0.9815], ["Zr", 0.7865, 0.3434, 0.8873], ["O", 0.2056, 0.4106, 0.6301], ["Zr", 0.7252, 0.2233, 0.6306], ["O", 0.5462, 0.1661, 0.5833], ["O", 0.4505, 0.7417, 0.5572], ["O", 0.3026, 0.1508, 0.7255], ["O", 0.6225, 0.1421, 0.7324], ["Zr", 0.4768, 0.2997, 0.6187], ["O", 0.0923, 0.575, 0.7863], ["Zr", 0.0243, 0.0691, 0.7081], ["O", 0.4007, 0.3243, 0.9438], ["O", 0.371, 0.8685, 0.4884], ["Zr", 0.0123, 0.8872, 0.5425], ["Zr", 0.8798, 0.3309, 0.7151], ["O", 0.3677, 0.8744, 0.9719], ["O", 0.4686, 0.0372, 0.8761], ["O", 0.1529, 0.1617, 0.5912], ["O", 0.1393, 0.2015, 0.7847], ["Zr", 0.4117, 0.9804, 0.8167], ["Zr", 0.5176, 0.4806, 0.7427], ["Zr", 0.0678, 0.837, 0.8904], ["O", 0.9981, 0.0349, 0.7717], ["O", 0.851, 0.2657, 0.5967], ["O", 0.0175, 0.6039, 0.7043], ["Sc", 0.0748, 0.4924, 0.6584], ["Zr", 0.8547, 0.0132, 0.902], ["Zr", 0.9292, 0.6084, 0.7608], ["Sc", 0.1565, 0.0522, 0.8114], ["O", 0.1192, 0.1841, 0.6777], ["Zr", 0.476, 0.2084, 0.5279], ["Sc", 0.0219, 0.2282, 0.6285], ["O", 0.8074, 0.5568, 0.6448], ["O", 0.6956, 0.9711, 0.8799], ["O", 0.4468, 0.0199, 0.757], ["O", 0.3578, 0.0659, 0.5326], ["Zr", 0.9822, 0.5543, 0.9323], ["O", 0.4739, 0.5293, 0.5214], ["O", 0.4147, 0.4587, 0.6113], ["O", 0.2451, 0.4914, 0.5499], ["Zr", 0.0044, 0.7729, 0.6888], ["Zr", 0.3172, 0.9723, 0.718], ["O", 0.6557, 0.4329, 0.7768], ["O", 0.7374, 0.7542, 0.5793], ["O", 0.9062, 0.8557, 0.8705], ["O", 0.9189, 0.1118, 0.6566], ["Zr", 0.3808, 0.9163, 0.9119], ["O", 0.2645, 0.9267, 0.7852], ["O", 0.4044, 0.8317, 0.8528], ["O", 0.5728, 0.1212, 0.4891], ["O", 0.3667, 0.2732, 0.5731], ["O", 0.2185, 0.6062, 0.6709], ["O", 0.5931, 0.1199, 0.8101], ["O", 0.8109, 0.2371, 0.7698], ["O", 0.9725, 0.7577, 0.7973], ["Zr", 0.518, 0.7448, 0.6907], ["Zr", 0.6563, 0.5708, 0.9158], ["Zr", 0.4633, 0.1868, 0.7098], ["O", 0.7489, 0.3048, 0.6806], ["Zr", 0.1521, 0.7886, 0.796], ["O", 0.2465, 0.6818, 0.5828], ["Zr", 0.3703, 0.8945, 0.5528], ["O", 0.2931, 0.3447, 0.7684], ["O", 0.716, 0.7122, 0.889], ["O", 0.8257, 0.5745, 0.9499], ["O", 0.5073, 0.3098, 0.7491], ["O", 0.6736, 0.4014, 0.9319], ["O", 0.7795, 0.1686, 0.9018], ["O", 0.7948, 0.5106, 0.5659], ["Zr", 0.8995, 0.9164, 0.8068], ["O", 0.5977, 0.3378, 0.5205], ["O", 0.2877, 0.6774, 0.7879], ["Zr", 0.6492, 0.264, 0.7818], ["Zr", 0.2045, 0.5945, 0.7356], ["Zr", 0.3348, 0.4775, 0.6654], ["Zr", 0.4093, 0.6478, 0.832], ["O", 0.7113, 0.0437, 0.6314], ["O", 0.3068, 0.1128, 0.8312], ["O", 0.5226, 0.819, 0.9199], ["O", 0.1409, 0.3838, 0.8374], ["O", 0.0177, 0.9851, 0.9151], ["O", 0.9977, 0.2289, 0.7371], ["Zr", 0.6244, 0.9991, 0.7614], ["O", 0.5577, 0.1892, 0.6567], ["O", 0.1259, 0.4681, 0.9067], ["O", 0.5619, 0.8669, 0.6474], ["O", 0.3237, 0.0696, 0.9348], ["O", 0.7495, 0.4998, 0.8671], ["O", 0.1334, 0.7541, 0.736], ["Zr", 0.865, 0.6579, 0.6014], ["O", 0.357, 0.8168, 0.6955], ["O", 0.6916, 0.6138, 0.4962], ["O", 0.1138, 0.7973, 0.6484], ["O", 0.8421, 0.7244, 0.7306], ["O", 0.0464, 0.3393, 0.5805], ["Zr", 0.0547, 0.3103, 0.8884], ["O", 0.384, 0.3109, 0.6728], ["Zr", 0.183, 0.2705, 0.7277], ["O", 0.5393, 0.4713, 0.6806], ["O", 0.9402, 0.9621, 0.5878], ["O", 0.8873, 0.7836, 0.6416], ["O", 0.7758, 0.9342, 0.7627], ["O", 0.9784, 0.3599, 0.6666], ["O", 0.6077, 0.6217, 0.9727], ["O", 0.0434, 0.0399, 0.5108], ["O", 0.5906, 0.6421, 0.7351], ["O", 0.9796, 0.6026, 0.8715], ["Zr", 0.6115, 0.8261, 0.8633], ["O", 0.4272, 0.0368, 0.675], ["O", 0.5964, 0.8523, 0.7296], ["O", 0.0189, 0.5681, 0.6062], ["O", 0.6321, 0.3613, 0.6103], ["O", 0.5313, 0.5751, 0.8776], ["O", 0.0226, 0.2031, 0.9351], ["O", 0.3656, 0.5444, 0.723], ["O", 0.2197, 0.2489, 0.9043], ["O", 0.0734, 0.5725, 0.9848], ["O", 0.6752, 0.2828, 0.8451], ["Zr", 0.1331, 0.5542, 0.848], ["Zr", 0.9018, 0.3857, 0.5538], ["Zr", 0.3908, 0.1994, 0.9031], ["O", 0.9272, 0.3953, 0.918], ["O", 0.1747, 0.4339, 0.7103], ["Zr", 0.1845, 0.0886, 0.541], ["O", 0.416, 0.6671, 0.6368], ["O", 0.4727, 0.5297, 0.7996], ["Zr", 0.2731, 0.7629, 0.6401], ["O", 0.626, 0.6793, 0.6516], ["O", 0.2972, 0.5506, 0.8615], ["O", 0.5827, 0.5816, 0.585], ["O", 0.9002, 0.8635, 0.4932], ["Sc", 0.3051, 0.4374, 0.909], ["O", 0.9223, 0.2993, 0.8474], ["O", 0.5661, 0.9163, 0.8115], ["O", 0.5557, 0.1903, 0.9207], ["O", 0.5788, 0.7047, 0.818], ["O", 0.3975, 0.3136, 0.4848], ["O", 0.0786, 0.9151, 0.8296], ["O", 0.7594, 0.8163, 0.8213], ["Zr", 0.9485, 0.1876, 0.8019], ["O", 0.786, 0.6191, 0.7982], ["Zr", 0.21, 0.3416, 0.5718], ["O", 0.9386, 0.929, 0.693], ["Zr", 0.6456, 0.5035, 0.5343], ["Sc", 0.6395, 0.5428, 0.8225], ["O", 0.1421, 0.6622, 0.4942], ["O", 0.3868, 0.3182, 0.8602], ["O", 0.3192, 0.5403, 0.9508], ["O", 0.8292, 0.3237, 0.5074], ["O", 0.084, 0.1466, 0.8571], ["Zr", 0.7051, 0.7537, 0.7645], ["O", 0.214, 0.9214, 0.8998], ["O", 0.5271, 0.9326, 0.5743], ["O", 0.1563, 0.7243, 0.8537], ["Zr", 0.5841, 0.7638, 0.5968], ["Zr", 0.1505, 0.0878, 0.9193], ["Sc", 0.8448, 0.6959, 0.8516], ["O", 0.1908, 0.2414, 0.516], ["O", 0.328, 0.8944, 0.6111], ["Zr", 0.1117, 0.609, 0.5555], ["Zr", 0.6525, 0.5172, 0.6394], ["O", 0.1584, 0.9793, 0.7096], ["O", 0.0232, 0.7372, 0.9369], ["O", 0.8712, 0.0644, 0.8347], ["Zr", 0.6344, 0.125, 0.8716], ["O", 0.1817, 0.9116, 0.5462], ["Zr", 0.2645, 0.2842, 0.8202], ["Zr", 0.3921, 0.5869, 0.5713], ["O", 0.988, 0.7295, 0.5582], ["O", 0.8132, 0.9673, 0.9558], ["Zr", 0.5385, 0.0219, 0.6274]]}, "definitions": "The barrier for holes is the channel's valence edge less the insulator's, and that for electrons is the insulator's conduction edge less the channel's. By our own rule, the glass's valence edge passes over one filled level for every 20 anions, which in oxides usually puts it 0.2 to 0.7 eV under the highest, and with nitrogen can put it further. Its conduction edge passes over up to as many empty levels that are spread over fewer than ten atoms.", "run_times": ["r²SCAN and HSE06 on the channel's crystal in our DFT code (8 atoms): 52 s on 16 vCPUs (AMD EPYC).", "melt, quench and vibrations of the glass with PET-MAD, 6 runs (103 atoms): 1,187 to 2,094 s each on 4 vCPUs (AMD EPYC, Intel Xeon).", "r²SCAN relaxation of the glass in our DFT code, 6 runs (103 atoms): 127 to 1,680 s each on 16 vCPUs (AMD EPYC, Intel Xeon).", "levels of the glass in our DFT code, once with HSE06 and twice with dielectric-dependent PBE0, 6 runs (103 atoms): 206 to 635 s each on 16 vCPUs (AMD EPYC, Intel Xeon).", "melt and quench of the insulator on the channel with PET-MAD, 10 runs (262 atoms): 1,004 to 2,308 s each on 16 vCPUs (AMD EPYC).", "r²SCAN relaxation of the stack in our DFT code, 10 runs (262 atoms): 303 to 997 s each on 16 vCPUs (AMD EPYC, Intel Xeon)."]}